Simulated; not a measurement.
{"formula": "BaCuAgSb2", "space_group": "I-4m2", "property": "optical response and colour of a metal", "method": {"name": "r²SCAN+rVV10", "program": "dft", "known_error": "In our tests on 21 metals, its reflectance near 633 nm missed the measured one by 4 percentage points in the median, but by 19 to 28 in copper, TiN and AuAl₂, and in an earlier test by 38 in VN."}, "notes": ["The spectrum is that of independent particles, without local fields or spin–orbit coupling. The free electrons' damping isn't calculated, but taken as 0.1 eV. The transitions between bands are smeared by 0.1 eV, and their lifetimes, which would smooth peaks and dips, are left out.", "A reflectance is a flat surface's at normal incidence, and the colour is that of its mirror reflection in daylight. They and ε are means over polarisations. The film is free-standing and has that mean ε, and the sunlight is AM1.5G. The sphere is far smaller than the wavelength, and a value for a range is a mean over photon energy.", "The lowest plasmon is taken as the first energy at which ε₁ rises through zero with an ε₂ under 2, or under 5 if that zero is sharp. The strongest peak of energy loss can lie far higher. Over 8 eV ε₁ often grazes zero, so the plasmon can be many eV wide, and another zero could have counted. Its energy hasn't been tested against measurement."], "structure": {"cell": {"a": 4.743, "c": 11.366}, "sites": [["Ba", "2a", 0, 0, 0], ["Cu", "2c", 0, 0.5, 0.25], ["Ag", "2d", 0, 0.5, 0.75], ["Sb", "4e", 0, 0, 0.3709]], "relaxed_in": "r²SCAN+rVV10", "starting_structure": "a calculated one from the Alexandria database"}, "values": {"unscreened_plasma_energy_of_free_electrons_eV": 2.61, "polarisation_of_plasmon_and_onset": "none, as they are those of the mean ε", "lowest_plasmon_eV": 11.9, "interband_onset_eV": null, "reflectance_percent": {"450 nm": 48, "550 nm": 47, "633 nm": 49, "650 nm": 49}, "permittivity_at_633_nm": {"ε1": 4.8, "ε2": 16}, "interband_ε2": {"0.5 eV": 12, "0.75 eV": 14, "1 eV": 14, "1.25 eV": 23, "1.5 eV": 19, "2 eV": 16, "3 eV": 11, "5 eV": 6.6}, "colour_CIELAB": {"L*": 75, "a*": 1, "b*": 0, "C*": 1}, "sunlight_absorbed_by_an_opaque_piece_percent": 53, "daylight_through_a_10_nm_film_percent": 29, "width_of_hyperbolic_range_eV": 0.0, "absorption_of_a_small_sphere_in_water_um2_per_um3": {"400 to 700 nm": 15, "700 to 1350 nm": 3.9}, "mean_interband_ε2_from_800_to_2500_nm": 17}, "ground_state": {"method": "r²SCAN+rVV10", "program": "dft", "energy_above_hull_meV_per_atom": 84, "magnetic_order": "none"}, "notes_on_the_results": {"notes": ["The mean ε₁ first rises through zero at 0.55 eV, but with an ε₂ of 16 that is too damped to count as a plasmon. The lowest zero that is sharp, or has little loss, is the plasmon at 11.90 eV.", "Up to 8 eV, the mean ε₂ of the transitions between bands has a local peak of 23 at 1.3 eV. It is already over 1 at 0.3 eV, the lowest energy that is looked at, so no onset is given. A clear window, in which it stays under 1 just above the plasmon, is looked for only where the plasmon lies under 5 eV.", "At 633 nm, by axis, ε is 10 + 14i across c and −6.2 + 21i along c. Depending on the polarisation, it reflects 43% across c and 61% along c, a contrast of 18 points.", "The absorption of a small sphere of it in water has no strong, clear peak between 0.5 and 5 eV, but rises to 74 μm² per μm³ by 5 eV. The sphere's plasmon needs ε₁ near −3.5 and a small ε₂.", "From 1.37 eV to 3.45 eV, ε₁ is negative for one polarisation and positive for another, and that is the widest of several such stretches. But to count as hyperbolic it has to be larger in size than ε₂ in both, and no such range is 0.05 eV wide. Within that stretch it comes nearest at 2.61 eV, where ε is 5.8 + 16i across c and −5.0 + 13i along c.", "r²SCAN+rVV10 puts the filled d bands of Cu and Ag too high, so any transitions from them begin too low, in a true metal by some tenths of an eV.", "The remaining notes are on the crystal's structure and ground state.", "The crystal lies 84 meV per atom above another structure of this formula, one from OQMD in space group P4/nmm."]}, "run_times": {"this_property": ["r²SCAN+rVV10 single point with independent-particle optics (5 atoms, 512 k-points, 81 bands, k·p interpolation between the k-points): 77 s on 4 vCPUs (Intel Xeon)."]}}